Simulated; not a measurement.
{"formula": "CsAgMgS2", "space_group": "Cmme", "property": "band gap", "method": {"name": "HSE06, without phonons or spin–orbit coupling, but for the values that name the coupling", "program": "dft", "known_error": "In our tests on 80 compounds of Cu or Ag, HSE06 missed the measured gap by 0.35 eV on average, and was usually too narrow."}, "notes": ["Coordinates of k are in the reciprocal axes of the conventional cell."], "structure": {"cell": {"a": 6.165, "b": 14.066, "c": 6.169}, "sites": [["Cs", "4g", 0, 0.25, 0.2271], ["Ag", "4c", 0, 0, 0], ["Mg", "4b", 0.25, 0, 0.5], ["S", "8m", 0, 0.1048, 0.6997]], "relaxed_in": "r²SCAN+rVV10", "starting_structure": "a calculated one, made by putting other elements into a structure from the Materials Project or the Crystallography Open Database and relaxing it with the learned potential PET-OMat"}, "values": {"band_gap_eV": 3.26, "gap_type": "indirect, but nearly direct", "valence_top_at": "Γ", "conduction_bottom_at": "zone-boundary point k = (0, 1, 0)", "least_direct_gap_eV": 3.28, "least_direct_gap_at": "zone-boundary point k = (0, 1, 0)", "band_gap_with_spin_orbit_eV": 3.24}, "ground_state": {"method": "r²SCAN+rVV10", "program": "dft", "energy_above_hull_meV_per_atom": 0, "band_gap_eV": 2.66, "magnetic_order": "none"}, "notes_on_the_results": {"notes": ["The gap with spin–orbit coupling is HSE06's, less the 0.02 eV that the coupling takes from the gap in r²SCAN on this structure."]}, "run_times": {"this_property": ["HSE06 single point with band energies (10 atoms, 36 k-points, bands at 1 k-point): 7 s on 16 vCPUs (AMD EPYC).", "r²SCAN single point, 2 runs (10 atoms): 10 s (36 k-points) and 16 s (144 k-points) on 4 vCPUs (Intel Xeon).", "r²SCAN single point with band energies, 2 runs (10 atoms, 36 k-points): 11 s (bands at 8 k-points) and 22 s (bands at 63 k-points) on 4 vCPUs (Intel Xeon).", "r²SCAN+SOC single point with band energies (10 atoms, 36 k-points, with a search for the band edges over many further k-points): 15 s on 16 vCPUs (Intel Xeon).", "Together these used 9.8 vCPU-minutes.", "Of these, the runs added for a study of the band edges with spin–orbit coupling (methods run: r²SCAN, r²SCAN+SOC) used 7.9 vCPU-minutes.", "A calculation may also rest on runs that weren't added for it."]}}